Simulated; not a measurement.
{"formula": "Ag2HgF5", "space_group": "C2/c", "property": "altermagnetism and spin splitting", "method": {"name": "r²SCAN", "program": "dft", "known_error": "Its classing of a given order agreed with a second analysis for all 137 antiferromagnets in our tests, so it is as sure as the calculated order and structure."}, "notes": ["These values belong to the calculated collinear order, which may well not be the real one, and another order would have others.", "In the calculated order, spins are opposed in all of the Ag–Ag pairs at 3.26 Å and in none at 3.44 Å. The real crystal's pattern can be another.", "The values leave out spin–orbit coupling.", "The remaining notes are on the crystal's structure and ground state.", "Without a U, r²SCAN can turn an insulating oxide or halide with moments into a metal.", "r²SCAN can give a metal moments that are too large, or that the real one lacks, and can choose the wrong order."], "caution": "The crystal's structure or ground state is in some doubt; see the notes after the results.", "values": {"is_altermagnet": false, "largest_spin_moment_within_a_sphere_μB": 0.29}, "structure": {"cell": {"a": 14.629, "b": 5.566, "c": 5.918, "beta": 91.8}, "sites": [["Ag", "8f", 0.0729, 0.238, 0.5474], ["Hg", "4c", 0.25, 0.25, 0], ["F", "4e", 0, 0.0528, 0.25], ["F", "8f", 0.1067, 0.4421, 0.8519], ["F", "8f", 0.1905, 0.0428, 0.3171]], "relaxed_in": "r²SCAN", "starting_structure": "a calculated one from the Alexandria database"}, "ground_state": {"method": "r²SCAN", "program": "dft", "energy_above_hull_meV_per_atom": 29, "magnetic_order": "antiferromagnetic", "kind_of_order_is_decided_in_this_method": false}, "notes_on_the_results": {"notes": ["It isn't an altermagnet, since a translation takes one spin's atoms to the other's, which makes the two spins' bands the same at every k-point. None of the orders that were searched is one.", "The remaining notes are on the crystal's structure and ground state.", "The magnetic order is undecided, since the lowest states are too close to rank with confidence."]}}